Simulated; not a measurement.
{"formula": "CaPd3PtB", "space_group": "P6/mmm", "property": "Bader charges", "method": {"name": "r²SCAN, with Bader's analysis of the density", "program": "our DFT code", "known_error": "In our tests on over 100 crystals, our DFT code's and VASP's mean charges of an element differed by 0.01 e in the median, and by about 0.3 e at most, in perchlorates, where our DFT code's match a calculation with all the electrons."}, "notes": ["A Bader charge is not an oxidation state: in a salt it's usually smaller, and in an alloy it also counts how the atoms share the space.", "Our own script averages the atoms' charges, and gives any maximum of the density on a bond between two like atoms of a non-metal or metalloid to those atoms.", "Electrons between the atoms, as in an electride, count as an atom's unless the density has a maximum there.", "The values leave out spin–orbit coupling."], "values": {"mean_charges_e": {"Ca": 1.46, "Pd": -0.32, "Pt": -0.66, "B": 0.17}, "mean_basin_volumes_Å3": {"Ca": 13.5, "Pd": 17.8, "Pt": 22.2, "B": 7.1}}, "structure": {"cell": {"a": 5.445, "c": 7.495}, "sites": [["Ca", "1a", 0, 0, 0], ["Ca", "1b", 0, 0, 0.5], ["Pd", "6i", 0.5, 0, 0.3056], ["Pt", "2c", "1/3", "2/3", 0], ["B", "2d", "1/3", "2/3", 0.5]], "relaxed_in": "r²SCAN", "starting_structure": "a calculated one from the Open Quantum Materials Database"}, "ground_state": {"method": "r²SCAN", "program": "our DFT code", "energy_above_hull_meV_per_atom": 72, "magnetic_order": "none"}, "run_times": {"this_property": ["Our DFT code, r²SCAN single point with Bader charges (12 atoms, 567 k-points): 29 s on 4 vCPUs (AMD EPYC)."]}}